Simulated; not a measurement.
{"material": "amorphous Al₁O₀.₆N₀.₆ on 4H-SiC", "family": "amorphous insulators on GaN and silicon carbide", "design": {"channel": "4H-SiC", "host": "Al", "guest": null, "share": 0.1, "nitrogen": 0.5}, "what": "one cell of amorphous Al₁O₀.₆N₀.₆", "formula": "Al60N36O36", "method": "Quenched from the melt with the learned potential PET-MAD, which also gave the vibrations, and relaxed with its cell in r²SCAN (our DFT code). The gap with vibrations is from one snapshot, so its difference from the gap at rest is noisy. A gap is at Γ. It passes over one filled level for every 20 anions, and up to as many empty ones that are spread over fewer than ten atoms. Our DFT code is version 0.2.0, and VASP is version 6.6.1, in our patched build r10. PET-MAD gives forces in two ways, as the gradient of its energy and by a quicker direct prediction, which needn't agree with it. This cell was quenched with the gradient, and the glasses in the method's own check against measurements with the direct forces. The optical permittivity is from r²SCAN in VASP.", "check_against_measurements": {"summary": "Barriers for holes were compared with 18 photoemission values from three groups, mostly of simple oxides on GaN. A change of insulator within one group's values was 0.63 eV off, against 1.03 eV for predicting no change, but among the metal oxides alone it was hardly better than predicting no change. Barriers for electrons failed the same check (1.6 eV off, no better than no change), and oxynitrides, the interface's own dipole and the other properties are unchecked.", "properties": {"barrier for holes": {"bar": "missed, with an error in a change of 0.63 eV, where 0.5 was allowed and predicting no change gives 1.03", "least_change_taken_as_resolved": "0.65 eV"}}, "failed": {"barrier for electrons": "an error in a change of 1.63 eV, against a bar of 0.50 and 1.60 for predicting no change"}}, "known_limit": "Against 12 measured cases on GaN and SiC, ten of this method's conduction edges were within about 0.8 eV, as often high as low. MgO's was about 3 eV too low, and that of an oxide of Al and Ti 1.5 eV too high. So a change in the barrier for electrons between insulators was no better than predicting none.", "caveats": ["By our own rule, a cell is partly crystallised if its cations' strongest Bragg peak is over half a perfect crystal's. Glassy ones have 0.15 to 0.4 of it, and some lie between.", "The hybrid's gaps of these glasses can miss those of real films by about 2 eV either way. Silica's is 9.9 eV against a measured 8.9 (Afanas'ev and Stesmans, 2000), and MgO's barriers on GaN are 2.3 eV for holes and 0.1 for electrons, against a measured 1.2 and 2.8 (Supardan and colleagues, 2019)."], "quench_ps": 14.4, "partly_crystallised": false, "density_g_cm3": 2.976, "optical_permittivity_zz": 3.532, "gap_ev": {"r2scan": 3.139, "hse06": 3.957, "dielectric_dependent_pbe0": 4.969, "dielectric_dependent_pbe0_with_vibrations": 4.831}, "cations": {"Al": {"anions_around": 4.183, "median_bond_angstrom": 1.852}}, "largest_force_left_ev_angstrom": 0.033, "structure_from_learned_potential": {"lattice_angstrom": [[11.476, 0.0, 0.0], [0.0, 11.476, 0.0], [0.0, 0.0, 11.476]], "sites_fractional": [["O", 0.0442, 0.0654, 0.6846], ["N", 0.3089, 0.6063, 0.2655], ["N", 0.8984, 0.3832, 0.4855], ["Al", 0.3569, 0.0631, 0.081], ["Al", 0.3771, 0.3918, 0.4881], ["Al", 0.0618, 0.7317, 0.9872], ["O", 0.4755, 0.8763, 0.2426], ["N", 0.267, 0.8605, 0.347], ["Al", 0.7277, 0.7046, 0.3704], ["N", 0.697, 0.4891, 0.3659], ["Al", 0.8129, 0.1682, 0.1755], ["Al", 0.6361, 0.4659, 0.9652], ["N", 0.3283, 0.4668, 0.6209], ["Al", 0.1038, 0.9332, 0.121], ["Al", 0.0414, 0.4261, 0.4262], ["O", 0.7629, 0.698, 0.754], ["Al", 0.1056, 0.8857, 0.4016], ["Al", 0.8262, 0.4006, 0.7676], ["O", 0.4712, 0.5068, 0.4403], ["Al", 0.5736, 0.8848, 0.3615], ["Al", 0.0047, 0.0768, 0.3516], ["Al", 0.9991, 0.3212, 0.1952], ["O", 0.7638, 0.9886, 0.9572], ["Al", 0.2439, 0.4607, 0.2612], ["O", 0.9526, 0.9563, 0.4358], ["O", 0.0819, 0.4259, 0.2764], ["Al", 0.3016, 0.4138, 0.7757], ["O", 0.4642, 0.9524, 0.0173], ["N", 0.429, 0.8826, 0.5925], ["N", 0.9263, 0.29, 0.722], ["N", 0.5607, 0.732, 0.4162], ["O", 0.6877, 0.2399, 0.3982], ["O", 0.2212, 0.3815, 0.9227], ["O", 0.1407, 0.1571, 0.8969], ["N", 0.3023, 0.3797, 0.1359], ["Al", 0.7633, 0.6973, 0.0767], ["O", 0.3535, 0.7621, 0.0769], ["Al", 0.6629, 0.0096, 0.7037], ["Al", 0.8834, 0.9012, 0.9955], ["Al", 0.6643, 0.5887, 0.7261], ["Al", 0.7888, 0.5007, 0.5003], ["O", 0.838, 0.118, 0.5291], ["Al", 0.7567, 0.1449, 0.9113], ["Al", 0.1149, 0.8069, 0.7], ["N", 0.3553, 0.1896, 0.991], ["O", 0.1222, 0.6024, 0.9269], ["O", 0.6989, 0.5469, 0.0823], ["N", 0.3113, 0.1388, 0.5661], ["N", 0.9227, 0.2004, 0.2927], ["Al", 0.355, 0.4519, 0.9997], ["O", 0.1233, 0.1042, 0.4449], ["Al", 0.7692, 0.5085, 0.2244], ["Al", 0.3033, 0.8232, 0.508], ["N", 0.353, 0.5495, 0.8672], ["Al", 0.8029, 0.9639, 0.4711], ["Al", 0.9571, 0.7576, 0.2338], ["O", 0.8783, 0.8822, 0.1539], ["O", 0.5812, 0.922, 0.8121], ["Al", 0.3726, 0.9808, 0.3056], ["N", 0.0972, 0.7667, 0.1415], ["N", 0.2907, 0.3364, 0.3695], ["Al", 0.4368, 0.9492, 0.7444], ["O", 0.024, 0.7518, 0.3779], ["N", 0.8656, 0.1937, 0.0237], ["Al", 0.5934, 0.3684, 0.3977], ["N", 0.1514, 0.8175, 0.8701], ["O", 0.9297, 0.5188, 0.8081], ["O", 0.2079, 0.6765, 0.6984], ["Al", 0.3237, 0.8723, 0.9519], ["Al", 0.6117, 0.9619, 0.9595], ["O", 0.7353, 0.4728, 0.6553], ["N", 0.528, 0.0856, 0.666], ["Al", 0.4711, 0.6483, 0.8227], ["Al", 0.0209, 0.3743, 0.6308], ["N", 0.0677, 0.5469, 0.5232], ["Al", 0.9806, 0.6777, 0.512], ["N", 0.8168, 0.6637, 0.5024], ["Al", 0.446, 0.2195, 0.6458], ["O", 0.0947, 0.2245, 0.1135], ["Al", 0.3734, 0.2713, 0.2422], ["O", 0.8483, 0.3823, 0.1667], ["Al", 0.813, 0.7709, 0.6279], ["Al", 0.4246, 0.6414, 0.3691], ["Al", 0.487, 0.2458, 0.9224], ["N", 0.2366, 0.9685, 0.0459], ["O", 0.6025, 0.5795, 0.8685], ["O", 0.3389, 0.6742, 0.5006], ["N", 0.8963, 0.7384, 0.9613], ["Al", 0.7339, 0.9251, 0.1943], ["O", 0.3909, 0.7767, 0.8469], ["N", 0.6519, 0.8208, 0.078], ["N", 0.732, 0.8787, 0.348], ["Al", 0.9049, 0.6721, 0.8092], ["Al", 0.2238, 0.2739, 0.0388], ["O", 0.6019, 0.1398, 0.9312], ["Al", 0.5897, 0.1463, 0.3104], ["Al", 0.2532, 0.7446, 0.2083], ["O", 0.7819, 0.0962, 0.7614], ["N", 0.0144, 0.9877, 0.991], ["Al", 0.293, 0.1564, 0.8456], ["Al", 0.1641, 0.0444, 0.592], ["N", 0.7428, 0.3685, 0.9005], ["Al", 0.1885, 0.5476, 0.6195], ["N", 0.1657, 0.8842, 0.5644], ["O", 0.5036, 0.3898, 0.986], ["N", 0.358, 0.1149, 0.2275], ["O", 0.5216, 0.2904, 0.2802], ["O", 0.1155, 0.3196, 0.5211], ["N", 0.5099, 0.0297, 0.3965], ["N", 0.8238, 0.6629, 0.2299], ["N", 0.9682, 0.7505, 0.6714], ["Al", 0.5614, 0.7902, 0.5736], ["Al", 0.1513, 0.9848, 0.8978], ["Al", 0.8572, 0.3547, 0.0087], ["N", 0.3912, 0.2761, 0.7829], ["Al", 0.4944, 0.8215, 0.1062], ["N", 0.5339, 0.6575, 0.6686], ["N", 0.7121, 0.8928, 0.596], ["Al", 0.4308, 0.5808, 0.5802], ["O", 0.0005, 0.3997, 0.0022], ["O", 0.077, 0.9775, 0.263], ["N", 0.6871, 0.0802, 0.1998], ["N", 0.3028, 0.9997, 0.8153], ["O", 0.1353, 0.4395, 0.734], ["Al", 0.2195, 0.2231, 0.4601], ["Al", 0.2434, 0.6737, 0.8491], ["O", 0.5011, 0.309, 0.5277], ["Al", 0.8359, 0.2445, 0.4328], ["Al", 0.0183, 0.1473, 0.9972], ["Al", 0.9091, 0.14, 0.6751], ["Al", 0.0716, 0.4628, 0.8829], ["Al", 0.4453, 0.0357, 0.5381]]}, "structure_after_r2scan": {"lattice_angstrom": [[11.418, -0.048, 0.01], [-0.048, 11.462, 0.044], [0.01, 0.044, 11.507]], "sites_fractional": [["O", 0.0431, 0.0676, 0.6807], ["N", 0.3079, 0.6068, 0.2666], ["N", 0.8972, 0.3842, 0.4849], ["Al", 0.3581, 0.0623, 0.0811], ["Al", 0.3769, 0.3924, 0.4879], ["Al", 0.062, 0.73, 0.989], ["O", 0.4751, 0.878, 0.2418], ["N", 0.2665, 0.8599, 0.3483], ["Al", 0.7272, 0.7055, 0.371], ["N", 0.6949, 0.4897, 0.3675], ["Al", 0.8119, 0.181, 0.1756], ["Al", 0.6354, 0.4678, 0.9661], ["N", 0.3287, 0.465, 0.6215], ["Al", 0.1045, 0.9322, 0.1212], ["Al", 0.0407, 0.4252, 0.4244], ["O", 0.7632, 0.6985, 0.7545], ["Al", 0.1046, 0.887, 0.402], ["Al", 0.8262, 0.402, 0.7681], ["O", 0.4698, 0.5088, 0.4406], ["Al", 0.5731, 0.8856, 0.3604], ["Al", 0.0063, 0.0783, 0.3478], ["Al", 0.002, 0.327, 0.1846], ["O", 0.765, 0.9867, 0.9559], ["Al", 0.2443, 0.4606, 0.2601], ["O", 0.9527, 0.9573, 0.4341], ["O", 0.0811, 0.4281, 0.2743], ["Al", 0.2999, 0.4116, 0.776], ["O", 0.4656, 0.9516, 0.0174], ["N", 0.4288, 0.8834, 0.5924], ["N", 0.9271, 0.2929, 0.7227], ["N", 0.56, 0.7332, 0.417], ["O", 0.6891, 0.2391, 0.396], ["O", 0.219, 0.3795, 0.925], ["O", 0.142, 0.1532, 0.8954], ["N", 0.3032, 0.3794, 0.1361], ["Al", 0.7635, 0.6984, 0.0788], ["O", 0.3535, 0.7606, 0.0774], ["Al", 0.6643, 0.0099, 0.7019], ["Al", 0.8834, 0.8991, 0.9963], ["Al", 0.6639, 0.5891, 0.7271], ["Al", 0.7876, 0.5004, 0.5006], ["O", 0.8388, 0.1191, 0.528], ["Al", 0.7584, 0.141, 0.9105], ["Al", 0.116, 0.8053, 0.7012], ["N", 0.3573, 0.1891, 0.9907], ["O", 0.1251, 0.601, 0.9328], ["O", 0.6959, 0.5482, 0.084], ["N", 0.3119, 0.1388, 0.5653], ["N", 0.9264, 0.2042, 0.2908], ["Al", 0.3547, 0.4511, 0.999], ["O", 0.1261, 0.1021, 0.4415], ["Al", 0.7646, 0.507, 0.2254], ["Al", 0.3024, 0.8229, 0.5088], ["N", 0.3526, 0.5469, 0.8657], ["Al", 0.803, 0.9651, 0.4696], ["Al", 0.9565, 0.7583, 0.2355], ["O", 0.8767, 0.8793, 0.1534], ["O", 0.5814, 0.9222, 0.8106], ["Al", 0.3714, 0.9814, 0.3058], ["N", 0.0963, 0.7657, 0.1428], ["N", 0.2909, 0.337, 0.3686], ["Al", 0.438, 0.9519, 0.7425], ["O", 0.0228, 0.7516, 0.3796], ["N", 0.867, 0.1948, 0.0202], ["Al", 0.5935, 0.3661, 0.3978], ["N", 0.1495, 0.8157, 0.8697], ["O", 0.9309, 0.519, 0.8139], ["O", 0.2081, 0.6756, 0.7005], ["Al", 0.3267, 0.8725, 0.952], ["Al", 0.6124, 0.9597, 0.958], ["O", 0.7348, 0.4739, 0.6566], ["N", 0.5289, 0.0861, 0.6641], ["Al", 0.4705, 0.6477, 0.8223], ["Al", 0.0212, 0.378, 0.6291], ["N", 0.067, 0.5437, 0.5262], ["Al", 0.9813, 0.6763, 0.514], ["N", 0.8162, 0.6639, 0.5033], ["Al", 0.4458, 0.2193, 0.6449], ["O", 0.0956, 0.2235, 0.1102], ["Al", 0.3732, 0.2709, 0.2424], ["O", 0.8358, 0.3737, 0.1661], ["Al", 0.8134, 0.7709, 0.6277], ["Al", 0.4223, 0.6432, 0.3701], ["Al", 0.4897, 0.246, 0.9215], ["N", 0.2382, 0.9658, 0.0464], ["O", 0.6015, 0.581, 0.8694], ["O", 0.3369, 0.6737, 0.5023], ["N", 0.8961, 0.737, 0.9626], ["Al", 0.7343, 0.9288, 0.1931], ["O", 0.3897, 0.7736, 0.8492], ["N", 0.6518, 0.8213, 0.078], ["N", 0.7321, 0.8806, 0.3466], ["Al", 0.9051, 0.6727, 0.8106], ["Al", 0.227, 0.2709, 0.0399], ["O", 0.6033, 0.1388, 0.9298], ["Al", 0.5913, 0.1463, 0.3082], ["Al", 0.2519, 0.7445, 0.2091], ["O", 0.7831, 0.0962, 0.7604], ["N", 0.015, 0.9857, 0.9918], ["Al", 0.2947, 0.1544, 0.8463], ["Al", 0.1635, 0.0441, 0.5903], ["N", 0.7407, 0.3716, 0.8998], ["Al", 0.1903, 0.548, 0.6206], ["N", 0.165, 0.8838, 0.565], ["O", 0.5032, 0.3895, 0.9863], ["N", 0.3541, 0.115, 0.227], ["O", 0.5219, 0.2897, 0.2795], ["O", 0.1137, 0.3178, 0.5201], ["N", 0.5098, 0.0301, 0.3951], ["N", 0.8233, 0.6611, 0.2314], ["N", 0.9685, 0.7487, 0.6715], ["Al", 0.5617, 0.7914, 0.5736], ["Al", 0.1525, 0.9823, 0.8995], ["Al", 0.8539, 0.3555, 0.0072], ["N", 0.393, 0.2756, 0.7827], ["Al", 0.4941, 0.8209, 0.1071], ["N", 0.5336, 0.6579, 0.6689], ["N", 0.7127, 0.893, 0.595], ["Al", 0.4311, 0.5803, 0.5799], ["O", 0.9983, 0.406, 0.016], ["O", 0.0762, 0.9763, 0.2615], ["N", 0.6899, 0.084, 0.1975], ["N", 0.3051, 0.9977, 0.8176], ["O", 0.1356, 0.4402, 0.7365], ["Al", 0.2191, 0.2234, 0.4599], ["Al", 0.2442, 0.6732, 0.8509], ["O", 0.5021, 0.3102, 0.5273], ["Al", 0.8381, 0.2451, 0.4305], ["Al", 0.0191, 0.1447, 0.9958], ["Al", 0.9092, 0.1431, 0.6732], ["Al", 0.0725, 0.4618, 0.8884], ["Al", 0.4459, 0.0367, 0.5366]]}, "run_times": ["r²SCAN and HSE06 on the channel's crystal in our DFT code (8 atoms): 8 s on 16 vCPUs (Intel Xeon).", "melt and quench of the insulator on the channel with PET-MAD, 10 runs (303 atoms): 832 to 2,089 s each on 16 vCPUs (AMD EPYC, Intel Xeon).", "r²SCAN relaxation of the stack in our DFT code, 10 runs (399 atoms): 154 to 648 s each on 16 vCPUs (AMD EPYC, Intel Xeon).", "melt, quench and vibrations of the glass with PET-MAD, on its energy's gradient, 6 runs (132 atoms): 3,663 to 5,017 s each on 4 vCPUs (Intel Xeon).", "r²SCAN relaxation of the glass in our DFT code, 6 runs (132 atoms): 74 to 415 s each on 16 vCPUs (AMD EPYC, Intel Xeon).", "levels of the glass in our DFT code, once with HSE06 and twice with dielectric-dependent PBE0, 6 runs (132 atoms): 124 to 283 s each on 16 vCPUs (AMD EPYC)."]}